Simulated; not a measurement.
{"formula": "La2CrB10", "space_group": "Pbam", "property": "relaxed structure and formation energy", "method": {"name": "r²SCAN", "program": "dft", "known_error": "On magnetic metals in our tests, it missed measured formation enthalpies by 0.08 eV per atom and volumes by 2% on average. Its competing phases and elements may have used any of our builds. Put on one zero, their energies agreed within 0.13 meV per atom in nine of ten, but about one magnetic run in fifty ended in another state."}, "notes": ["A learned potential took the relaxation's first steps, and DFT finished it. No distortion of lower symmetry was looked for, except any that an order of spins or orbitals brings, so the crystal may be unstable against one.", "The hull is built from a list of measured and predicted phases of these elements, in the same method. Most of those were relaxed by a learned potential and then loosely by DFT, which in a few left the potential's cell as it was.", "In our tests the cohesive energies of 22 transition metals missed by 0.4 eV per atom on average, and a compound carries its elements' errors in proportion.", "The states at the Fermi level are averaged over about 0.1 eV.", "A label such as B1 counts that element's sites, in the structure's order.", "Our list of phases has no other structure of this formula, so none was compared.", "r²SCAN puts the magnetic metals Cr, Fe and Co too low in energy beside many of their compounds, so one that has been made can seem unstable, most of all where that element is among its competing phases. In our tests, the formation energies of CoSb, Co₂P, Zr₂Co, HfCo₂, FeGe, FeSi and Cr₃Si lay about 0.1 to 0.2 eV per atom above measured ones, but those of Pt's alloys with Cr or Fe (CrPt₃, FePt, FePt₃ and Fe₃Pt) lay about as far below.", "r²SCAN can give a metal moments that are too large, or that the real one lacks, and can choose the wrong order."], "structure": {"cell": {"a": 5.784, "b": 11.512, "c": 4.234}, "sites": [["La", "4g", 0.2033, 0.3633, 0], ["Cr", "2b", 0, 0, 0.5], ["B", "4h", 0.0532, 0.191, 0.5], ["B", "4h", 0.1223, 0.5424, 0.5], ["B", "4h", 0.1415, 0.6969, 0.5], ["B", "8i", 0.2169, 0.1171, 0.2016]], "relaxed_in": "r²SCAN", "before_relaxation": {"source": "a calculated one from the Alexandria database", "space_group": "Pbam", "cell": {"a": 5.775, "b": 11.5, "c": 4.231}, "sites": [["La", "4g", 0.2042, 0.3635, 0], ["Cr", "2b", 0, 0, 0.5], ["B", "4h", 0.0525, 0.1907, 0.5], ["B", "4h", 0.1227, 0.5422, 0.5], ["B", "4h", 0.1415, 0.6971, 0.5], ["B", "8i", 0.2163, 0.1168, 0.2016]]}}, "values": {"formation_energy_eV_per_atom": -0.559, "energy_above_hull_meV_per_atom": 35, "cohesive_energy_eV_per_atom": 6.19, "band_gap_eV": 0.0, "states_at_fermi_level_per_eV_per_atom": 0.16, "unenhanced_sommerfeld_coefficient_mJ_per_K2_per_mol_of_atoms": 0.39, "density_g_per_cm3": 5.16, "volume_Å3_per_atom": 10.84, "magnetic_order": "antiferromagnetic", "kind_of_order_is_decided_in_this_method": true, "net_moment_μB_per_formula_unit": 0.0, "dimensions_of_bonding": 3, "is_polar": false, "nearest_neighbours_Å": {"B–B": 1.71, "Cr–B": 2.22, "La–B": 2.95}, "neighbours": {"La": "20 B at 2.95 to 3.10 Å, 2 Cr at 3.15 Å and 3 La (2 at 3.89 and 1 at 3.93 Å)", "Cr": "8 B (2 at 2.22, 4 at 2.23 and 2 at 2.24 Å) and 4 La at 3.15 Å", "B1": "4 B (1 at 1.71, 1 at 1.77 and 2 at 1.79 Å), 1 Cr at 2.22 Å and 4 La (2 at 2.99 and 2 at 3.03 Å)", "B2": "4 B (1 at 1.72, 1 at 1.78 and 2 at 1.79 Å), 1 Cr at 2.24 Å and 4 La (2 at 2.99 and 2 at 3.03 Å)", "B3": "5 B at 1.71 to 1.78 Å and 4 La at 2.99 Å", "B4": "4 B (1 at 1.71, 1 at 1.76 and 2 at 1.79 Å), 1 Cr at 2.23 Å and 4 La at 2.95 to 3.10 Å"}, "lowest_mixture_of_other_formulas": [{"formula": "LaB4", "space_group": "P4/mbm", "share_of_atoms": 0.577, "formation_energy_eV_per_atom": -0.623, "structure_is_from": "the Materials Project"}, {"formula": "LaB6", "space_group": "Pm-3m", "share_of_atoms": 0.269, "formation_energy_eV_per_atom": -0.628, "structure_is_from": "the Materials Project"}, {"formula": "CrB", "space_group": "I4_1/amd", "share_of_atoms": 0.154, "formation_energy_eV_per_atom": -0.424, "structure_is_from": "the Materials Project"}], "energy_above_that_mixture_meV_per_atom": 35}, "notes_on_the_results": {"notes": ["The formation energy is relative to double hcp La, antiferromagnetic bcc Cr and α-rhombohedral B."]}, "run_times": {"relaxation_and_ground_state": ["The learned potential PET-OMat, first guess at the structure, which DFT may not use (26 atoms): 12 s on 4 vCPUs (AMD EPYC).", "r²SCAN single point (26 atoms, 32 k-points, spin-polarised): 17 s on 4 vCPUs (AMD EPYC).", "r²SCAN single point, 16 runs: from 6 s (26 atoms, 180 k-points, light settings) to 79 s (52 atoms, 144 k-points, spin-polarised) on 16 vCPUs, summing to 5.9 min.", "r²SCAN relaxation, 2 runs (spin-polarised): 31 s (26 atoms, 140 k-points, 6 steps) and 52 s (52 atoms, 144 k-points, 4 steps) on 16 vCPUs (AMD EPYC).", "r²SCAN single point with band energies (52 atoms, 144 k-points, bands at 94 k-points, spin-polarised): 2.4 min on 16 vCPUs (AMD EPYC).", "Together these used 2.6 vCPU-hours."]}}